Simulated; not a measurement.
{"formula": "Ca4AuZn", "space_group": "P4/mmm", "property": "relaxed structure and formation energy", "method": {"name": "r²SCAN", "program": "dft", "known_error": "On alloys and other crystals with few anions or none in our tests, it missed measured formation enthalpies by 0.05 eV per atom and volumes by 1.5% on average. Its competing phases and elements may have used any of our builds. Put on one zero, their energies agreed within 0.13 meV per atom in nine of ten, but about one magnetic run in fifty ended in another state."}, "notes": ["A learned potential took the relaxation's first steps, and DFT finished it. No distortion of lower symmetry was looked for, except any that an order of spins or orbitals brings, so the crystal may be unstable against one.", "The values with spin–orbit coupling rest on a further run, with no atom moved. All the others leave it out.", "The hull is built from a list of measured and predicted phases of these elements, in the same method. Most of those were relaxed by a learned potential and then loosely by DFT, which in a few left the potential's cell as it was.", "In our tests the cohesive energies of 22 transition metals missed by 0.4 eV per atom on average, and a compound carries its elements' errors in proportion.", "The states at the Fermi level are averaged over about 0.1 eV.", "A label such as Ca1 counts that element's sites, in the structure's order.", "The formation energy is relative to fcc Ca, fcc Au and hcp Zn.", "Our list of phases has no other structure of this formula, so none was compared."], "structure": {"cell": {"a": 3.68, "c": 13.21}, "sites": [["Ca", "2g", 0, 0, 0.3651], ["Ca", "2h", 0.5, 0.5, 0.1296], ["Au", "1a", 0, 0, 0], ["Zn", "1d", 0.5, 0.5, 0.5]], "relaxed_in": "r²SCAN", "before_relaxation": {"source": "a calculated one from the Alexandria database", "space_group": "P4/mmm", "cell": {"a": 3.718, "c": 12.969}, "sites": [["Ca", "2g", 0, 0, 0.3617], ["Ca", "2h", 0.5, 0.5, 0.1331], ["Au", "1a", 0, 0, 0], ["Zn", "1d", 0.5, 0.5, 0.5]]}}, "values": {"formation_energy_eV_per_atom": -0.38, "energy_above_hull_meV_per_atom": 39, "cohesive_energy_eV_per_atom": 2.58, "band_gap_eV": 0.0, "states_at_fermi_level_per_eV_per_atom": 0.71, "unenhanced_sommerfeld_coefficient_mJ_per_K2_per_mol_of_atoms": 1.67, "density_g_per_cm3": 3.92, "volume_Å3_per_atom": 29.81, "magnetic_order": "none", "formation_energy_with_spin_orbit_eV_per_atom": -0.385, "band_gap_with_spin_orbit_eV": 0.0, "states_at_fermi_level_with_spin_orbit_per_eV_per_atom": 0.7, "dimensions_of_bonding": 3, "is_polar": false, "nearest_neighbours_Å": {"Ca–Au": 3.11, "Ca–Zn": 3.15}, "neighbours": {"Ca1": "4 Zn at 3.15 Å and 9 Ca (1 at 3.56, 4 at 3.68 and 4 at 4.06 Å)", "Ca2": "4 Au at 3.11 Å and 9 Ca (1 at 3.42, 4 at 3.68 and 4 at 4.06 Å)", "Au": "8 Ca at 3.11 Å [cube]", "Zn": "8 Ca at 3.15 Å [cube]"}, "shortest_distances_of_other_pairs_Å": {"Au–Au": 3.68, "Zn–Zn": 3.68}, "lowest_mixture_of_other_formulas": [{"formula": "Ca5Au2", "space_group": "C2/c", "share_of_atoms": 0.583, "formation_energy_eV_per_atom": -0.573, "structure_is_from": "the Materials Project"}, {"formula": "Ca5Zn3", "space_group": "I4/mcm", "share_of_atoms": 0.333, "formation_energy_eV_per_atom": -0.191, "structure_is_from": "the Materials Project"}, {"formula": "CaZn", "space_group": "Pnma", "share_of_atoms": 0.083, "formation_energy_eV_per_atom": -0.252, "structure_is_by_analogy": true}], "energy_above_that_mixture_meV_per_atom": 39}, "notes_on_the_results": {"notes": ["No lower state came from starting with parallel spins. The first, coarse run had moments, which died in the relaxation."]}, "run_times": {"relaxation_and_ground_state": ["The learned potential PET-MAD, first guess at the structure, which DFT may not use (6 atoms): 18 s on 4 vCPUs (AMD EPYC).", "r²SCAN single point, 4 runs (6 atoms): from 11 s (196 k-points, light settings) to 21 s (196 k-points, spin-polarised, light settings) on 4 vCPUs, summing to 63 s.", "r²SCAN relaxation, 3 runs (6 atoms, 4 steps): from 10 s (484 k-points) to 15 s (196 k-points, spin-polarised) on 16 vCPUs, summing to 36 s.", "r²SCAN single point with band energies (6 atoms, 256 k-points, bands at 141 k-points): 29 s on 4 vCPUs (Intel Xeon).", "r²SCAN single point with density of states (6 atoms, 128 k-points, 1,024-point k-mesh for the density of states): 18 s on 4 vCPUs (AMD EPYC).", "r²SCAN+SOC single point with density of states (6 atoms, 128 k-points, 1,024-point k-mesh for the density of states): 21 s on 16 vCPUs (AMD EPYC).", "Together these used 24 vCPU-minutes."]}}